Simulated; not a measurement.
{"material": "Bi(0001) on LaB₆(111) (calcium hexaboride structure)", "family": "metal films on borides", "design": {"metal": "Bi(0001)", "substrate": "LaB6(111)"}, "interface": "Bi(0001) on LaB₆(111) (calcium hexaboride structure)", "metal_structure": "α-arsenic", "model": "A clean film on a clean face, at 0 K. It is strained to a common cell with at least six of its atoms to a layer, and never to a smaller one or a multiple of that, even where the two lattices match, so it usually meets the face at many different sites. The work of adhesion is the work to part them, or twice the metal's surface energy if that is less. The contact angle follows from it by the Young–Dupré equation.", "method": "r²SCAN+rVV10 with PAW at 450 eV, in the DFT code. The learned potential PET-MAD searched for the face's reconstruction and the film's placing, and DFT relaxed the lowest that it found, with the ceramic's lower half held and the film's outer layers rigid. There is no dipole correction. Each material's crystal and surface energy, and an insulator's band edges, were calculated once beforehand, and aren't among this design's timed runs.", "check_against_measurements": {"summary": "The work of adhesion was compared with published wetting, mostly read at second hand (Samsonov 1973, Passerone 2006 and 2007, and others). Nearly all is of liquid drops, whose works were divided by 0.78, the median ratio of the liquids' measured tensions to the calculated surface energies. On 18 pairs, changes were 1.21 J/m² off, against 1.36 for predicting none. All 18 were calculated to wet fully, though 13 were measured at over 90°, perhaps on oxidised faces. Each value is then twice the metal's surface energy, whatever the substrate. With one disputed pair, Cu on TiB₂, the method is no better than predicting no change. The height is unchecked. Those pairs are all on TiB₂, ZrB₂ and HfB₂, so the other borides are unchecked, as are films of Sb, Bi and compounds.", "properties": {"work of adhesion": {"bar": "missed, with an error in a change of 1.21 J/m² where at most 0.45 was allowed, and 55% of signs right where 80% were needed", "least_change_taken_as_resolved": "1.3 J/m²"}}}, "warnings": ["There is no spin–orbit coupling, which weakens the bonds of metallic bismuth, and lowers the conduction edge of a compound of lead or bismuth."], "work_of_adhesion_J_per_m2": 0.51, "work_to_part_J_per_m2": 0.51, "work_to_part_before_sides_relax_J_per_m2": 0.54, "work_to_part_by_PET_MAD_J_per_m2": 0.26, "given_back_as_sides_relax_J_per_m2": {"film": 0.01, "ceramic": 0.02}, "contact_angle_degrees": 51, "metal_surface_energy_J_per_m2": 0.31, "ceramic_surface_energy_mean_of_both_faces_J_per_m2": 1.83, "first_layer_above_highest_ceramic_atom_angstrom": 2.66, "first_layer_to_nearest_ceramic_atom": {"Bi–B": {"least_angstrom": 2.68, "mean_angstrom": 3.09, "film_atoms": 7, "film_atoms_near_the_least": 3, "near_means_within_angstrom": 0.35}, "Bi–La": {"least_angstrom": 3.43, "mean_angstrom": 3.86, "film_atoms": 7, "film_atoms_near_the_least": 4, "near_means_within_angstrom": 0.35}}, "in_the_top_angstrom_of_a_cell_of_the_bare_face": "6 B and 1 La", "area_angstrom2": 119.1, "film_principal_strains": [-0.0194, -0.0194], "angle_as_laid_between_film_shortest_in_plane_bond_and_face_shortest_repeat_degrees": 19.1, "k_mesh": [3, 3, 1], "crystals": ["LaB₆ is indexed in Pm-3m, with a = 4.147 Å, as DFT relaxed it. It started from the Crystallography Open Database's entry 2104747, which PET-MAD relaxed first.", "Bi is indexed in R-3m, with a = 4.521 Å, c = 12.034 Å, as DFT relaxed it. It started from the Crystallography Open Database's entry 9009658, which PET-MAD relaxed first."], "structure_relaxed_by_PET_MAD": {"cell_angstrom": [[5.864, 10.158, 0.0], [-11.729, 0.0, 0.0], [0.0, 0.0, 31.847]], "elements": ["B", "B", "B", "B", "B", "B", "B", "B", "B", "B", "B", "B", "La", "La", "La", "La", "B", "B", "B", "B", "B", "B", "B", "B", "B", "B", "B", "B", "B", "B", "B", "B", "B", "B", "B", "B", "B", "B", "B", "B", "La", "La", "La", "La", "B", "B", "B", "B", "B", "B", "B", "B", "B", "B", "B", "B", "B", "B", "B", "B", "B", "B", "B", "B", "B", "B", "B", "B", "La", "La", "La", "La", "B", "B", "B", "B", "B", "B", "B", "B", "B", "B", "B", "B", "B", "B", "B", "B", "B", "B", "B", "B", "B", "B", "B", "B", "La", "La", "La", "La", "B", "B", "B", "B", "B", "B", "B", "B", "B", "B", "B", "B", "Bi", "Bi", "Bi", "Bi", "Bi", "Bi", "Bi", "Bi", "Bi", "Bi", "Bi", "Bi", "Bi", "Bi", "Bi", "Bi", "Bi", "Bi", "Bi", "Bi", "Bi", "Bi", "Bi", "Bi", "Bi", "Bi", "Bi", "Bi", "Bi", "Bi", "Bi", "Bi", "Bi", "Bi", "Bi", "Bi", "Bi", "Bi", "Bi", "Bi", "Bi", "Bi"], "positions_angstrom": [[-2.124, 4.613, 5.5], [0.809, 9.692, 5.5], [-7.988, 4.613, 5.5], [-5.056, 9.692, 5.5], [0.0, 0.933, 5.501], [2.933, 6.012, 5.501], [-5.864, 0.933, 5.501], [-2.932, 6.012, 5.501], [2.125, 4.612, 5.502], [5.057, 9.691, 5.502], [-3.74, 4.612, 5.502], [-0.808, 9.691, 5.502], [-2.932, 1.693, 5.956], [-0.0, 6.772, 5.956], [-8.797, 1.693, 5.956], [-5.865, 6.772, 5.956], [-0.872, 3.889, 6.272], [2.061, 8.968, 6.272], [-6.736, 3.889, 6.272], [-3.804, 8.968, 6.272], [-0.0, 2.379, 6.272], [2.932, 7.458, 6.272], [-5.865, 2.379, 6.272], [-2.932, 7.458, 6.272], [0.872, 3.889, 6.273], [3.804, 8.968, 6.273], [-4.992, 3.889, 6.273], [-2.06, 8.968, 6.273], [0.881, 2.876, 7.732], [3.814, 7.955, 7.732], [-4.983, 2.876, 7.732], [-2.051, 7.955, 7.732], [-0.0, 4.404, 7.731], [2.932, 9.483, 7.731], [-5.865, 4.404, 7.731], [-2.933, 9.483, 7.731], [-0.882, 2.877, 7.731], [2.05, 7.955, 7.731], [-6.747, 2.877, 7.731], [-3.815, 7.955, 7.731], [0.002, 10.155, 8.316], [-2.93, 5.076, 8.316], [-5.863, 10.155, 8.316], [-8.795, 5.076, 8.316], [-3.812, 2.201, 8.723], [-0.88, 7.28, 8.723], [-9.677, 2.201, 8.723], [-6.744, 7.28, 8.723], [-2.932, 0.677, 8.723], [-0.0, 5.756, 8.723], [-8.797, 0.677, 8.723], [-5.864, 5.756, 8.723], [-2.052, 2.201, 8.723], [0.88, 7.28, 8.723], [-7.917, 2.201, 8.723], [-4.984, 7.28, 8.723], [-2.054, 1.187, 10.178], [0.876, 6.262, 10.183], [-7.918, 1.184, 10.18], [-4.99, 6.267, 10.183], [-2.933, 2.712, 10.179], [0.003, 7.786, 10.184], [-8.799, 2.704, 10.183], [-5.868, 7.784, 10.178], [-3.807, 1.186, 10.182], [-0.878, 6.267, 10.183], [-9.673, 1.181, 10.175], [-6.745, 6.259, 10.18], [0.006, 3.378, 10.598], [2.942, 8.461, 10.608], [-5.86, 3.377, 10.601], [-2.926, 8.454, 10.611], [-0.871, 0.498, 11.153], [2.054, 5.577, 11.171], [-6.731, 0.501, 11.164], [-3.805, 5.595, 11.172], [-2.938, 4.082, 11.161], [0.006, 9.149, 11.171], [-8.804, 4.066, 11.174], [-5.866, 9.146, 11.155], [-4.988, 0.502, 11.172], [-2.064, 5.594, 11.172], [-10.858, 0.497, 11.152], [-7.93, 5.572, 11.163], [-2.074, 4.578, 12.634], [0.866, 9.662, 12.648], [-7.938, 4.58, 12.638], [-4.999, 9.652, 12.623], [0.005, 0.988, 12.623], [2.932, 6.079, 12.632], [-5.869, 0.997, 12.638], [-2.934, 6.076, 12.65], [2.065, 4.584, 12.654], [5.003, 9.657, 12.622], [-3.801, 4.582, 12.633], [-0.865, 9.655, 12.635], [-2.919, 1.685, 13.023], [0.001, 6.773, 13.004], [-8.813, 1.699, 13.026], [-5.878, 6.765, 13.005], [-0.818, 3.829, 13.349], [2.129, 8.936, 13.407], [-6.679, 3.856, 13.392], [-3.74, 8.924, 13.357], [-0.001, 2.443, 13.353], [2.953, 7.541, 13.348], [-5.878, 2.459, 13.366], [-2.931, 7.518, 13.447], [0.809, 3.846, 13.414], [3.75, 8.938, 13.391], [-5.066, 3.851, 13.358], [-2.13, 8.929, 13.368], [-9.566, 12.684, 16.444], [-2.118, 11.283, 16.464], [-5.357, 14.22, 16.431], [2.988, 17.044, 16.347], [-1.189, 15.633, 16.366], [-4.638, 18.468, 16.373], [-6.304, 9.815, 16.266], [-7.012, 12.199, 18.026], [-11.288, 10.744, 18.012], [-2.852, 13.74, 18.092], [-6.281, 16.591, 18.149], [1.305, 15.135, 18.018], [-2.075, 18.071, 17.965], [-3.819, 9.278, 17.965], [-8.794, 10.282, 20.723], [-1.254, 8.831, 20.723], [-4.605, 11.733, 20.723], [-7.956, 14.635, 20.723], [-0.416, 13.184, 20.723], [-3.767, 16.086, 20.723], [0.422, 17.537, 20.723], [-9.632, 12.7, 22.336], [-2.092, 11.249, 22.336], [-5.443, 14.151, 22.336], [2.935, 17.054, 22.336], [-1.254, 15.602, 22.336], [-4.605, 18.504, 22.336], [-6.281, 9.798, 22.336], [-7.118, 12.216, 24.734], [-11.307, 10.766, 24.734], [-2.93, 13.668, 24.734], [-6.281, 16.57, 24.734], [1.259, 15.119, 24.734], [-2.092, 18.021, 24.734], [-3.767, 9.314, 24.734], [-8.794, 10.282, 26.347], [-1.254, 8.831, 26.347], [-4.605, 11.733, 26.347], [-7.956, 14.635, 26.347], [-0.416, 13.184, 26.347], [-3.767, 16.086, 26.347], [0.422, 17.537, 26.347]]}, "structure_relaxed_by_DFT": {"cell_angstrom": [[5.864, 10.158, 0.0], [-11.729, 0.0, 0.0], [0.0, 0.0, 31.847]], "elements": ["B", "B", "B", "B", "B", "B", "B", "B", "B", "B", "B", "B", "La", "La", "La", "La", "B", "B", "B", "B", "B", "B", "B", "B", "B", "B", "B", "B", "B", "B", "B", "B", "B", "B", "B", "B", "B", "B", "B", "B", "La", "La", "La", "La", "B", "B", "B", "B", "B", "B", "B", "B", "B", "B", "B", "B", "B", "B", "B", "B", "B", "B", "B", "B", "B", "B", "B", "B", "La", "La", "La", "La", "B", "B", "B", "B", "B", "B", "B", "B", "B", "B", "B", "B", "B", "B", "B", "B", "B", "B", "B", "B", "B", "B", "B", "B", "La", "La", "La", "La", "B", "B", "B", "B", "B", "B", "B", "B", "B", "B", "B", "B", "Bi", "Bi", "Bi", "Bi", "Bi", "Bi", "Bi", "Bi", "Bi", "Bi", "Bi", "Bi", "Bi", "Bi", "Bi", "Bi", "Bi", "Bi", "Bi", "Bi", "Bi", "Bi", "Bi", "Bi", "Bi", "Bi", "Bi", "Bi", "Bi", "Bi", "Bi", "Bi", "Bi", "Bi", "Bi", "Bi", "Bi", "Bi", "Bi", "Bi", "Bi", "Bi"], "positions_angstrom": [[-2.124, 4.613, 5.5], [0.809, 9.692, 5.5], [-7.988, 4.613, 5.5], [-5.056, 9.692, 5.5], [0.0, 0.933, 5.501], [2.933, 6.012, 5.501], [-5.864, 0.933, 5.501], [-2.932, 6.012, 5.501], [2.125, 4.612, 5.502], [5.057, 9.691, 5.502], [-3.74, 4.612, 5.502], [-0.808, 9.691, 5.502], [-2.932, 1.693, 5.956], [-0.0, 6.772, 5.956], [-8.797, 1.693, 5.956], [-5.865, 6.772, 5.956], [-0.872, 3.889, 6.272], [2.061, 8.968, 6.272], [-6.736, 3.889, 6.272], [-3.804, 8.968, 6.272], [-0.0, 2.379, 6.272], [2.932, 7.458, 6.272], [-5.865, 2.379, 6.272], [-2.932, 7.458, 6.272], [0.872, 3.889, 6.273], [3.804, 8.968, 6.273], [-4.992, 3.889, 6.273], [-2.06, 8.968, 6.273], [0.881, 2.876, 7.732], [3.814, 7.955, 7.732], [-4.983, 2.876, 7.732], [-2.051, 7.955, 7.732], [-0.0, 4.404, 7.731], [2.932, 9.483, 7.731], [-5.865, 4.404, 7.731], [-2.933, 9.483, 7.731], [-0.882, 2.877, 7.731], [2.05, 7.955, 7.731], [-6.747, 2.877, 7.731], [-3.815, 7.955, 7.731], [0.002, 10.155, 8.316], [-2.93, 5.076, 8.316], [-5.863, 10.155, 8.316], [-8.795, 5.076, 8.316], [-3.812, 2.201, 8.723], [-0.88, 7.28, 8.723], [-9.677, 2.201, 8.723], [-6.744, 7.28, 8.723], [-2.932, 0.677, 8.723], [0.0, 5.756, 8.723], [-8.797, 0.677, 8.723], [-5.864, 5.756, 8.723], [-2.052, 2.201, 8.723], [0.88, 7.28, 8.723], [-7.917, 2.201, 8.723], [-4.984, 7.28, 8.723], [-2.049, 1.185, 10.162], [0.88, 6.26, 10.17], [-7.911, 1.182, 10.169], [-4.985, 6.264, 10.168], [-2.934, 2.715, 10.167], [0.003, 7.789, 10.17], [-8.799, 2.708, 10.169], [-5.869, 7.787, 10.164], [-3.813, 1.183, 10.169], [-0.885, 6.265, 10.168], [-9.678, 1.179, 10.161], [-6.752, 6.257, 10.167], [-0.003, 3.384, 10.564], [2.932, 8.466, 10.58], [-5.865, 3.387, 10.571], [-2.934, 8.467, 10.575], [-0.88, 0.502, 11.138], [2.044, 5.58, 11.161], [-6.736, 0.504, 11.158], [-3.816, 5.597, 11.159], [-2.937, 4.074, 11.15], [0.004, 9.137, 11.16], [-8.808, 4.055, 11.163], [-5.866, 9.138, 11.141], [-4.976, 0.501, 11.165], [-2.056, 5.596, 11.155], [-10.853, 0.504, 11.138], [-7.924, 5.577, 11.154], [-2.068, 4.576, 12.609], [0.882, 9.646, 12.624], [-7.93, 4.568, 12.615], [-4.992, 9.648, 12.595], [0.0, 0.999, 12.596], [2.933, 6.082, 12.612], [-5.862, 0.999, 12.624], [-2.934, 6.094, 12.615], [2.054, 4.572, 12.631], [4.988, 9.65, 12.592], [-3.807, 4.58, 12.613], [-0.87, 9.647, 12.617], [-2.928, 1.703, 12.962], [0.0, 6.77, 12.974], [-8.793, 1.68, 12.965], [-5.883, 6.762, 12.978], [-0.837, 3.823, 13.368], [2.125, 8.928, 13.448], [-6.681, 3.858, 13.41], [-3.746, 8.953, 13.394], [-0.021, 2.428, 13.386], [2.971, 7.519, 13.388], [-5.875, 2.447, 13.392], [-2.936, 7.518, 13.467], [0.808, 3.844, 13.439], [3.769, 8.93, 13.428], [-5.056, 3.852, 13.382], [-2.13, 8.955, 13.402], [-9.6, 12.786, 16.202], [-2.053, 11.288, 16.24], [-5.347, 14.257, 16.143], [2.97, 17.105, 16.085], [-1.273, 15.659, 16.114], [-4.56, 18.632, 16.071], [-6.27, 9.848, 16.003], [-7.026, 12.249, 17.755], [-11.257, 10.838, 17.822], [-2.852, 13.736, 17.856], [-6.246, 16.705, 17.815], [1.238, 15.204, 17.773], [-2.065, 18.126, 17.728], [-3.801, 9.328, 17.739], [-8.762, 10.342, 20.307], [-1.222, 8.89, 20.307], [-4.573, 11.793, 20.307], [-7.924, 14.695, 20.307], [-0.384, 13.244, 20.307], [-3.735, 16.146, 20.307], [0.454, 17.597, 20.307], [-9.6, 12.76, 21.92], [-2.06, 11.309, 21.92], [-5.411, 14.211, 21.92], [2.967, 17.113, 21.92], [-1.222, 15.662, 21.92], [-4.573, 18.564, 21.92], [-6.248, 9.858, 21.92], [-7.086, 12.276, 24.318], [-11.275, 10.825, 24.318], [-2.897, 13.727, 24.318], [-6.248, 16.63, 24.318], [1.292, 15.178, 24.318], [-2.06, 18.081, 24.318], [-3.735, 9.374, 24.318], [-8.762, 10.342, 25.931], [-1.222, 8.89, 25.931], [-4.573, 11.793, 25.931], [-7.924, 14.695, 25.931], [-0.384, 13.244, 25.931], [-3.735, 16.146, 25.931], [0.454, 17.597, 25.931]]}, "run_times": ["search of a film's placings with PET-MAD (154 atoms): 72 s on 16 vCPUs (Intel Xeon).", "r²SCAN+rVV10 relaxation of a slab, 5 runs (42 to 154 atoms): 63 to 618 s each on 16 vCPUs (AMD EPYC, Intel Xeon)."]}